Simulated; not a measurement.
{"material": "amorphous Y₀.₈Zr₀.₂O₁.₆ on Si", "family": "amorphous insulators on silicon, germanium and other cubic channels", "design": {"channel": "Si", "host": "Y", "guest": "Zr", "share": 0.2, "nitrogen": 0}, "what": "one periodic stack of amorphous Y₀.₈Zr₀.₂O₁.₆ and Si(001), with two interfaces", "formula": "Y32Zr8O80Si88", "method": "A stack is periodic, with two abrupt interfaces on Si(001), and has no native oxide, interlayer, hydrogen or fixed charge. The insulator has just enough extra anions to take the electrons of the faces' cut bonds. The insulator was melted and quenched between the faces by the learned potential PET-MAD, with every mass set to 25 u, under restraints that keep the channel whole, its back bonds free of anions, the anions apart and the film unpolarised. Then r²SCAN relaxed it for up to about eight steps at one k-point, with the channel's inner planes held, and lined up the two sides by the potentials at their atoms. The insulator's edges are medians over 6 cells of the glass alone, which PET-MAD quenched and r²SCAN relaxed. They are from PBE0 with 1/ε∞ of exact exchange, in one snapshot of PET-MAD's zero-point and 300 K vibrations. The channel's edges are HSE06's at r²SCAN's lattice, with the valence edge raised as spin–orbit coupling raises r²SCAN's. The code is our DFT code, but for the channel's lattice and spin–orbit shift and the glass's ε∞, which are VASP's.", "check_against_measurements": {"summary": "This method failed its check, against internal photoemission from one group on 12 channels and photoemission from seven groups on silicon. Between channels, a change in the insulator's conduction edge over the channel's valence edge was 0.68 eV off (root mean square), where 0.5 was allowed and predicting no change gives 0.70. A change of insulator was 0.69 eV off for electrons, against 0.64, and 0.87 for holes, against 0.92. Without silica, both were about twice as far off as predicting no change. Against internal photoemission, the conduction edges of insulators other than silica lay 0.5 eV too low on silicon, on average, and 0.5 eV too high on germanium. Barriers for holes were 0.7 eV too high on average, and Al₂O₃'s and HfO₂'s on silicon 0.9 to 2.3 eV too high. Nine of the alloy channels weren't compared, SiGe among them. The channel's gap, which the barrier for electrons subtracts, is unchecked, as are the density, the permittivity and the bonds.", "properties": {}}, "caveats": ["The potential feels no long-range field, and it sets where the ions near the interface end up, and so the interface's dipole. Melting eight pairs again in r²SCAN moved their mean barriers by up to 0.7 eV, and the standard errors leave that out.", "A stack has a gap if r²SCAN gives it over 0.3 eV at its one k-point. The others are averaged in, and the mean is unsound if they are the majority.", "By our own rule, a cell is partly crystallised if its cations' strongest Bragg peak is over half a perfect crystal's. Glassy ones have 0.15 to 0.4 of it, and some lie between.", "The hybrid's gaps of these glasses can miss those of real films by about 2 eV either way. Silica's is 9.9 eV against a measured 8.9 (Afanas'ev and Stesmans, 2000)."], "against_photoemission": "This very pair wasn't compared. In the check's Y₂O₃ on Si, the insulator's conduction edge over the channel's valence edge is 0.13 eV below the median of 2 series of measurements (whose values span 0.4 eV), and the barrier for holes is 0.14 eV below the median of 2 series of measurements (whose values span 0.8 eV). This design may miss by another amount.", "this_stack": {"electron_barrier_ev": 1.692, "hole_barrier_ev": 2.798, "r2scan_gap_at_one_k_point_ev": 1.141}, "mean_of_all_stacks": {"electron_barrier_ev": 1.577, "hole_barrier_ev": 2.912, "percent_with_a_gap": 100.0}, "partly_crystallised": false, "strongest_bragg_peak_of_the_cations": 0.345, "mean_atom_of_the_channel_faces": {"bonds_to_insulator_anions": 2.0, "bonds_to_insulator_cations": 0.0, "bonds_along_the_face": 0.0, "share_with_under_four_bonds": 0.0}, "largest_force_left_ev_angstrom": 0.096, "quench_ps": 13.8, "structure_from_learned_potential": {"lattice_angstrom": [[10.88, 0.0, 0.0], [0.0, 10.88, 0.0], [0.0, 0.0, 30.294]], "sites_fractional": [["Si", 0.0005, 0.9763, 0.4506], ["Si", 0.266, 0.2781, 0.4516], ["Si", 0.9779, 0.4822, 0.4524], ["Si", 0.2703, 0.7605, 0.4475], ["Si", 0.4777, 0.9791, 0.4547], ["Si", 0.7697, 0.2739, 0.4494], ["Si", 0.4846, 0.47, 0.4482], ["Si", 0.7751, 0.7891, 0.4506], ["Si", 0.1232, 0.3799, 0.4059], ["Si", 0.3733, 0.1265, 0.409], ["Si", 0.1299, 0.8691, 0.4025], ["Si", 0.3821, 0.6201, 0.4051], ["Si", 0.626, 0.3694, 0.402], ["Si", 0.8866, 0.1281, 0.4085], ["Si", 0.6243, 0.883, 0.4065], ["Si", 0.8722, 0.629, 0.4077], ["Si", 0.0032, 0.2509, 0.3601], ["Si", 0.2519, 0.0027, 0.3603], ["Si", 0.9989, 0.7469, 0.3596], ["Si", 0.2492, 0.5031, 0.3599], ["Si", 0.4983, 0.2443, 0.3597], ["Si", 0.7532, 0.0072, 0.3615], ["Si", 0.5037, 0.7511, 0.3604], ["Si", 0.7493, 0.5032, 0.36], ["Si", 0.125, 0.125, 0.3142], ["Si", 0.375, 0.375, 0.3142], ["Si", 0.125, 0.625, 0.3142], ["Si", 0.375, 0.875, 0.3142], ["Si", 0.625, 0.125, 0.3142], ["Si", 0.875, 0.375, 0.3142], ["Si", 0.625, 0.625, 0.3142], ["Si", 0.875, 0.875, 0.3142], ["Si", 0.0, 0.0, 0.2693], ["Si", 0.25, 0.25, 0.2693], ["Si", 0.0, 0.5, 0.2693], ["Si", 0.25, 0.75, 0.2693], ["Si", 0.5, 0.0, 0.2693], ["Si", 0.75, 0.25, 0.2693], ["Si", 0.5, 0.5, 0.2693], ["Si", 0.75, 0.75, 0.2693], ["Si", 0.125, 0.375, 0.2245], ["Si", 0.375, 0.125, 0.2245], ["Si", 0.125, 0.875, 0.2245], ["Si", 0.375, 0.625, 0.2245], ["Si", 0.625, 0.375, 0.2245], ["Si", 0.875, 0.125, 0.2245], ["Si", 0.625, 0.875, 0.2245], ["Si", 0.875, 0.625, 0.2245], ["Si", 0.0, 0.25, 0.1796], ["Si", 0.25, 0.0, 0.1796], ["Si", 0.0, 0.75, 0.1796], ["Si", 0.25, 0.5, 0.1796], ["Si", 0.5, 0.25, 0.1796], ["Si", 0.75, 0.0, 0.1796], ["Si", 0.5, 0.75, 0.1796], ["Si", 0.75, 0.5, 0.1796], ["Si", 0.125, 0.125, 0.1347], ["Si", 0.375, 0.375, 0.1347], ["Si", 0.125, 0.625, 0.1347], ["Si", 0.375, 0.875, 0.1347], ["Si", 0.625, 0.125, 0.1347], ["Si", 0.875, 0.375, 0.1347], ["Si", 0.625, 0.625, 0.1347], ["Si", 0.875, 0.875, 0.1347], ["Si", 1.0, 0.9991, 0.0881], ["Si", 0.2506, 0.2526, 0.0891], ["Si", 0.9968, 0.5041, 0.0916], ["Si", 0.2478, 0.7507, 0.0897], ["Si", 0.499, 0.0068, 0.0894], ["Si", 0.7503, 0.2497, 0.0896], ["Si", 0.4957, 0.5027, 0.0885], ["Si", 0.751, 0.7509, 0.0893], ["Si", 0.1176, 0.378, 0.0479], ["Si", 0.3858, 0.1441, 0.0424], ["Si", 0.1302, 0.8784, 0.0429], ["Si", 0.368, 0.6262, 0.043], ["Si", 0.63, 0.3835, 0.0455], ["Si", 0.8737, 0.1228, 0.0434], ["Si", 0.6238, 0.876, 0.0463], ["Si", 0.8836, 0.6329, 0.0447], ["Si", 0.9742, 0.2772, 0.0024], ["Si", 0.2764, 0.997, 0.0035], ["Si", 0.0258, 0.7346, 0.9967], ["Si", 0.2207, 0.5126, 0.001], ["Si", 0.543, 0.2475, 0.9945], ["Si", 0.7296, 0.0129, 0.9999], ["Si", 0.4751, 0.7784, 0.003], ["Si", 0.7723, 0.4916, 0.0026], ["O", 0.5579, 0.2937, 0.9429], ["Y", 0.2087, 0.594, 0.8997], ["O", 0.3065, 0.0547, 0.8247], ["O", 0.1816, 0.0402, 0.5804], ["O", 0.376, 0.3749, 0.465], ["O", 0.1431, 0.8536, 0.7732], ["O", 0.0345, 0.7459, 0.6938], ["O", 0.7647, 0.9768, 0.9494], ["O", 0.7893, 0.4226, 0.8669], ["O", 0.0996, 0.9067, 0.8655], ["O", 0.2202, 0.9452, 0.6731], ["O", 0.3791, 0.8912, 0.9896], ["Y", 0.9364, 0.9659, 0.9041], ["Y", 0.8771, 0.6243, 0.7157], ["Zr", 0.2013, 0.2609, 0.9209], ["O", 0.137, 0.4038, 0.7355], ["O", 0.663, 0.6608, 0.8764], ["O", 0.5337, 0.7227, 0.9586], ["Y", 0.2733, 0.9831, 0.8935], ["Y", 0.1101, 0.0714, 0.8032], ["O", 0.5609, 0.395, 0.7334], ["Y", 0.6031, 0.8418, 0.5523], ["O", 0.4518, 0.4804, 0.654], ["Y", 0.9435, 0.3652, 0.602], ["O", 0.2229, 0.6285, 0.8227], ["O", 0.3549, 0.2, 0.8956], ["Y", 0.3524, 0.0697, 0.7066], ["Y", 0.3266, 0.3569, 0.6053], ["Y", 0.971, 0.2835, 0.7333], ["O", 0.9613, 0.2502, 0.6616], ["Zr", 0.0891, 0.1529, 0.5422], ["O", 0.5579, 0.5192, 0.49], ["Y", 0.6369, 0.2188, 0.7042], ["O", 0.7862, 0.797, 0.7097], ["O", 0.8615, 0.8185, 0.8641], ["O", 0.4088, 0.2047, 0.754], ["O", 0.7779, 0.0513, 0.7035], ["O", 0.3898, 0.5909, 0.7454], ["O", 0.7079, 0.2559, 0.6383], ["Y", 0.3335, 0.3798, 0.7242], ["O", 0.6568, 0.926, 0.7821], ["O", 0.7776, 0.423, 0.5676], ["O", 0.6841, 0.0003, 0.5845], ["O", 0.719, 0.754, 0.499], ["Y", 0.633, 0.4329, 0.615], ["O", 0.9248, 0.1726, 0.5704], ["O", 0.4928, 0.94, 0.8889], ["O", 0.4989, 0.3023, 0.5785], ["O", 0.1373, 0.2867, 0.5889], ["O", 0.0762, 0.0059, 0.4962], ["Y", 0.2762, 0.7641, 0.726], ["Y", 0.2557, 0.8936, 0.5361], ["O", 0.9063, 0.4678, 0.7636], ["Y", 0.7218, 0.5585, 0.5219], ["O", 0.0227, 0.6217, 0.8674], ["O", 0.7667, 0.2481, 0.7618], ["Y", 0.8522, 0.6501, 0.9048], ["Y", 0.7665, 0.087, 0.8029], ["O", 0.7331, 0.5426, 0.9546], ["O", 0.525, 0.0081, 0.5052], ["O", 0.4144, 0.5667, 0.8856], ["Zr", 0.4038, 0.5641, 0.8129], ["Y", 0.4707, 0.9471, 0.8091], ["O", 0.3651, 0.8756, 0.466], ["Y", 0.4145, 0.6688, 0.6157], ["O", 0.9848, 0.9686, 0.648], ["Y", 0.9441, 0.9226, 0.7229], ["O", 0.0089, 0.2604, 0.8095], ["Y", 0.7196, 0.4239, 0.7916], ["Y", 0.1216, 0.1319, 0.6496], ["O", 0.8871, 0.883, 0.4634], ["Y", 0.6184, 0.0973, 0.9062], ["Zr", 0.5696, 0.5708, 0.7074], ["O", 0.9316, 0.9805, 0.7956], ["O", 0.1307, 0.3914, 0.8804], ["Zr", 0.1145, 0.8214, 0.6408], ["O", 0.4163, 0.9014, 0.7419], ["O", 0.9601, 0.7835, 0.9518], ["O", 0.3047, 0.4042, 0.8019], ["O", 0.6197, 0.116, 0.9881], ["O", 0.2901, 0.5385, 0.5748], ["O", 0.2147, 0.7201, 0.4952], ["O", 0.5312, 0.0645, 0.6809], ["Y", 0.7251, 0.7546, 0.8099], ["O", 0.4134, 0.8317, 0.5718], ["O", 0.5387, 0.4231, 0.8313], ["Zr", 0.1325, 0.602, 0.5507], ["O", 0.2226, 0.0632, 0.9594], ["O", 0.4815, 0.7467, 0.8242], ["O", 0.5803, 0.1273, 0.8359], ["O", 0.7047, 0.2194, 0.4921], ["O", 0.8133, 0.1194, 0.8767], ["O", 0.0258, 0.531, 0.4997], ["Zr", 0.4819, 0.7494, 0.8949], ["Y", 0.6046, 0.4667, 0.8992], ["O", 0.8609, 0.3896, 0.4664], ["O", 0.2009, 0.2351, 0.4968], ["O", 0.9111, 0.7189, 0.782], ["O", 0.7258, 0.5265, 0.6746], ["O", 0.2915, 0.2433, 0.6675], ["O", 0.0237, 0.2468, 0.9533], ["O", 0.6686, 0.6082, 0.7645], ["O", 0.5216, 0.7319, 0.6767], ["O", 0.257, 0.4361, 0.9566], ["O", 0.0898, 0.1115, 0.7304], ["Y", 0.4152, 0.2454, 0.8245], ["O", 0.1315, 0.7777, 0.5749], ["Y", 0.9409, 0.284, 0.8771], ["Y", 0.8205, 0.0848, 0.6307], ["Y", 0.1013, 0.4563, 0.8038], ["O", 0.6108, 0.6394, 0.5773], ["O", 0.2567, 0.7078, 0.6571], ["O", 0.867, 0.3781, 0.9921], ["Zr", 0.0437, 0.7748, 0.8227], ["Y", 0.6107, 0.1622, 0.5483], ["O", 0.3008, 0.7785, 0.9052], ["Y", 0.6168, 0.897, 0.7064], ["O", 0.0227, 0.5477, 0.5969], ["O", 0.1261, 0.6233, 0.9792], ["O", 0.0987, 0.1356, 0.8842]]}, "structure_after_r2scan": {"lattice_angstrom": [[10.88, 0.0, 0.0], [0.0, 10.88, 0.0], [0.0, 0.0, 30.294]], "sites_fractional": [["Si", 0.0012, 0.9728, 0.4488], ["Si", 0.267, 0.2787, 0.4498], ["Si", 0.9743, 0.4807, 0.4499], ["Si", 0.2697, 0.7575, 0.4461], ["Si", 0.477, 0.9766, 0.4543], ["Si", 0.7668, 0.2702, 0.4474], ["Si", 0.4873, 0.469, 0.4459], ["Si", 0.7763, 0.7853, 0.4492], ["Si", 0.1225, 0.379, 0.405], ["Si", 0.3731, 0.1247, 0.4089], ["Si", 0.1305, 0.8668, 0.4013], ["Si", 0.3834, 0.6196, 0.4041], ["Si", 0.6257, 0.3665, 0.4002], ["Si", 0.8876, 0.1263, 0.4081], ["Si", 0.6242, 0.8815, 0.4064], ["Si", 0.8719, 0.6279, 0.4059], ["Si", 0.0027, 0.2501, 0.3595], ["Si", 0.2521, 0.0021, 0.3598], ["Si", 0.9986, 0.7465, 0.3586], ["Si", 0.2491, 0.5028, 0.3594], ["Si", 0.4964, 0.2425, 0.3588], ["Si", 0.7532, 0.0062, 0.3613], ["Si", 0.5039, 0.7513, 0.3598], ["Si", 0.7487, 0.5017, 0.3591], ["Si", 0.125, 0.125, 0.3142], ["Si", 0.375, 0.375, 0.3142], ["Si", 0.125, 0.625, 0.3142], ["Si", 0.375, 0.875, 0.3142], ["Si", 0.625, 0.125, 0.3142], ["Si", 0.875, 0.375, 0.3142], ["Si", 0.625, 0.625, 0.3142], ["Si", 0.875, 0.875, 0.3142], ["Si", 0.0, 0.0, 0.2693], ["Si", 0.25, 0.25, 0.2693], ["Si", 0.0, 0.5, 0.2693], ["Si", 0.25, 0.75, 0.2693], ["Si", 0.5, 0.0, 0.2693], ["Si", 0.75, 0.25, 0.2693], ["Si", 0.5, 0.5, 0.2693], ["Si", 0.75, 0.75, 0.2693], ["Si", 0.125, 0.375, 0.2245], ["Si", 0.375, 0.125, 0.2245], ["Si", 0.125, 0.875, 0.2245], ["Si", 0.375, 0.625, 0.2245], ["Si", 0.625, 0.375, 0.2245], ["Si", 0.875, 0.125, 0.2245], ["Si", 0.625, 0.875, 0.2245], ["Si", 0.875, 0.625, 0.2245], ["Si", 0.0, 0.25, 0.1796], ["Si", 0.25, 0.0, 0.1796], ["Si", 0.0, 0.75, 0.1796], ["Si", 0.25, 0.5, 0.1796], ["Si", 0.5, 0.25, 0.1796], ["Si", 0.75, 0.0, 0.1796], ["Si", 0.5, 0.75, 0.1796], ["Si", 0.75, 0.5, 0.1796], ["Si", 0.125, 0.125, 0.1347], ["Si", 0.375, 0.375, 0.1347], ["Si", 0.125, 0.625, 0.1347], ["Si", 0.375, 0.875, 0.1347], ["Si", 0.625, 0.125, 0.1347], ["Si", 0.875, 0.375, 0.1347], ["Si", 0.625, 0.625, 0.1347], ["Si", 0.875, 0.875, 0.1347], ["Si", 0.0004, 0.9977, 0.0886], ["Si", 0.2514, 0.2507, 0.089], ["Si", 0.9959, 0.503, 0.0911], ["Si", 0.2499, 0.7475, 0.0898], ["Si", 0.4994, 0.0057, 0.0892], ["Si", 0.7495, 0.2491, 0.0895], ["Si", 0.4968, 0.5012, 0.0881], ["Si", 0.751, 0.7494, 0.0891], ["Si", 0.1143, 0.3714, 0.048], ["Si", 0.3836, 0.1398, 0.0413], ["Si", 0.1298, 0.8742, 0.044], ["Si", 0.3675, 0.6218, 0.0419], ["Si", 0.6277, 0.3794, 0.0441], ["Si", 0.8709, 0.1188, 0.0437], ["Si", 0.6207, 0.8716, 0.0461], ["Si", 0.8797, 0.629, 0.0433], ["Si", 0.9704, 0.2703, 0.0022], ["Si", 0.2735, 0.99, 0.0034], ["Si", 0.0267, 0.7312, 0.9978], ["Si", 0.2169, 0.5051, 0.0017], ["Si", 0.5412, 0.2403, 0.9933], ["Si", 0.7278, 0.0067, 0.0001], ["Si", 0.4731, 0.7751, 0.0013], ["Si", 0.7707, 0.4845, 0.0005], ["O", 0.5553, 0.2837, 0.9412], ["Y", 0.2015, 0.5751, 0.9022], ["O", 0.3016, 0.0347, 0.8266], ["O", 0.1876, 0.0346, 0.5775], ["O", 0.3766, 0.3764, 0.4624], ["O", 0.1459, 0.8304, 0.772], ["O", 0.0167, 0.7274, 0.6902], ["O", 0.7643, 0.9669, 0.95], ["O", 0.7739, 0.383, 0.8604], ["O", 0.099, 0.8948, 0.8632], ["O", 0.2216, 0.9253, 0.6717], ["O", 0.3774, 0.8878, 0.9864], ["Y", 0.9408, 0.9592, 0.905], ["Y", 0.872, 0.6003, 0.7176], ["Zr", 0.1934, 0.2458, 0.922], ["O", 0.1295, 0.3857, 0.7346], ["O", 0.6598, 0.6461, 0.873], ["O", 0.5347, 0.7191, 0.9572], ["Y", 0.2719, 0.9656, 0.895], ["Y", 0.1063, 0.0501, 0.804], ["O", 0.5579, 0.3647, 0.7282], ["Y", 0.5999, 0.8303, 0.549], ["O", 0.4531, 0.469, 0.6507], ["Y", 0.9389, 0.3485, 0.6012], ["O", 0.2062, 0.6105, 0.8235], ["O", 0.3468, 0.183, 0.8971], ["Y", 0.3467, 0.0527, 0.7078], ["Y", 0.3265, 0.3461, 0.605], ["Y", 0.969, 0.2574, 0.7322], ["O", 0.9573, 0.2262, 0.6596], ["Zr", 0.0936, 0.148, 0.5397], ["O", 0.5636, 0.5185, 0.4871], ["Y", 0.6498, 0.1991, 0.696], ["O", 0.7859, 0.7786, 0.7268], ["O", 0.8561, 0.8171, 0.8631], ["O", 0.3776, 0.1859, 0.7579], ["O", 0.7777, 0.0201, 0.6933], ["O", 0.3897, 0.5666, 0.7453], ["O", 0.7094, 0.2325, 0.6272], ["Y", 0.326, 0.358, 0.726], ["O", 0.6527, 0.9136, 0.7835], ["O", 0.7777, 0.4111, 0.5648], ["O", 0.6862, 0.9826, 0.5809], ["O", 0.723, 0.7457, 0.4977], ["Y", 0.6317, 0.4259, 0.6113], ["O", 0.9258, 0.1619, 0.5658], ["O", 0.4917, 0.9229, 0.8876], ["O", 0.497, 0.2941, 0.5767], ["O", 0.1354, 0.2755, 0.5891], ["O", 0.0795, 0.0013, 0.494], ["Y", 0.2854, 0.745, 0.7269], ["Y", 0.2559, 0.8831, 0.5359], ["O", 0.8951, 0.4351, 0.7593], ["Y", 0.7298, 0.5483, 0.519], ["O", 0.0161, 0.6167, 0.8775], ["O", 0.7646, 0.2157, 0.757], ["Y", 0.8438, 0.663, 0.9086], ["Y", 0.7642, 0.07, 0.8053], ["O", 0.731, 0.5301, 0.9515], ["O", 0.5246, 0.003, 0.505], ["O", 0.4113, 0.548, 0.8852], ["Zr", 0.3953, 0.5448, 0.8144], ["Y", 0.4676, 0.9311, 0.8101], ["O", 0.3637, 0.8727, 0.465], ["Y", 0.415, 0.6559, 0.6155], ["O", 0.9913, 0.9495, 0.6434], ["Y", 0.9465, 0.9102, 0.7197], ["O", 0.0033, 0.2395, 0.8086], ["Y", 0.7099, 0.3931, 0.7884], ["Y", 0.1243, 0.1141, 0.6472], ["O", 0.8875, 0.8804, 0.4618], ["Y", 0.6163, 0.0819, 0.9064], ["Zr", 0.5653, 0.5467, 0.7071], ["O", 0.9258, 0.9623, 0.7906], ["O", 0.1234, 0.3747, 0.8799], ["Zr", 0.1152, 0.7982, 0.6409], ["O", 0.419, 0.886, 0.7416], ["O", 0.9635, 0.7879, 0.9534], ["O", 0.2917, 0.389, 0.8028], ["O", 0.618, 0.1084, 0.9867], ["O", 0.2898, 0.5277, 0.5739], ["O", 0.2137, 0.7131, 0.4933], ["O", 0.5291, 0.0522, 0.6846], ["Y", 0.7447, 0.7411, 0.8038], ["O", 0.4126, 0.8167, 0.5709], ["O", 0.5278, 0.4079, 0.8277], ["Zr", 0.1321, 0.5902, 0.5491], ["O", 0.2124, 0.0508, 0.9594], ["O", 0.4594, 0.729, 0.8229], ["O", 0.5749, 0.1169, 0.8361], ["O", 0.7001, 0.2163, 0.49], ["O", 0.8116, 0.1032, 0.877], ["O", 0.019, 0.5294, 0.4978], ["Zr", 0.4785, 0.7315, 0.8932], ["Y", 0.607, 0.4507, 0.8957], ["O", 0.8553, 0.3897, 0.4636], ["O", 0.2017, 0.2379, 0.4955], ["O", 0.9309, 0.6654, 0.7878], ["O", 0.7234, 0.5074, 0.6729], ["O", 0.2916, 0.2265, 0.6668], ["O", 0.0157, 0.2307, 0.9531], ["O", 0.6703, 0.5819, 0.7627], ["O", 0.5249, 0.7135, 0.6779], ["O", 0.2487, 0.4255, 0.957], ["O", 0.0893, 0.0875, 0.7284], ["Y", 0.4029, 0.2287, 0.827], ["O", 0.1327, 0.764, 0.5745], ["Y", 0.9352, 0.269, 0.8775], ["Y", 0.8291, 0.0603, 0.6236], ["Y", 0.0875, 0.4385, 0.802], ["O", 0.6117, 0.6255, 0.5758], ["O", 0.2564, 0.6862, 0.6588], ["O", 0.8683, 0.3741, 0.9893], ["Zr", 0.0587, 0.7483, 0.8243], ["Y", 0.6209, 0.1586, 0.5498], ["O", 0.2968, 0.7602, 0.9044], ["Y", 0.6169, 0.8807, 0.7082], ["O", 0.0218, 0.5312, 0.5941], ["O", 0.1245, 0.6183, 0.98], ["O", 0.0918, 0.1203, 0.8838]]}, "definitions": "The barrier for holes is the channel's valence edge less the insulator's, and that for electrons is the insulator's conduction edge less the channel's. By our own rule, the glass's valence edge passes over one filled level for every 20 anions, which in oxides usually puts it 0.2 to 0.7 eV under the highest, and with nitrogen can put it further. Its conduction edge passes over up to as many empty levels that are spread over fewer than ten atoms.", "run_times": ["r²SCAN and HSE06 on the channel's crystal in our DFT code (8 atoms): 26 s on 16 vCPUs (Intel Xeon).", "melt, quench and vibrations of the glass with PET-MAD, 6 runs (104 atoms): 812 to 2,100 s each on 4 vCPUs (AMD EPYC, Intel Xeon).", "r²SCAN relaxation of the glass in our DFT code, 6 runs (104 atoms): 89 to 534 s each on 16 vCPUs (AMD EPYC).", "levels of the glass in our DFT code, once with HSE06 and twice with dielectric-dependent PBE0, 6 runs (104 atoms): 220 to 393 s each on 16 vCPUs (AMD EPYC).", "melt and quench of the insulator on the channel with PET-MAD, 10 runs (208 atoms): 430 to 1,037 s each on 16 vCPUs (AMD EPYC, Intel Xeon).", "r²SCAN relaxation of the stack in our DFT code, 10 runs (208 atoms): 125 to 345 s each on 16 vCPUs (Intel Xeon)."]}